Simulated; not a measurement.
{"formula": "SbSeI", "space_group": "Pnma", "property": "an insulator's optical gap, which is its quasiparticle gap less the exciton's binding", "method": {"name": "G₀W₀ with the Wannier–Mott model, starting from the crystal as relaxed in r²SCAN+rVV10", "program": "dft", "as_run": ["Optical gap by G₀W₀, with the Wannier–Mott model in place of the Bethe–Salpeter equation, in the DFT code, from r²SCAN's states on its structure from r²SCAN+rVV10. Spin–orbit coupling, phonons and the ions' screening are left out."], "by_quantity": ["optical gap: G₀W₀ and the Wannier–Mott model, for the lowest exciton, which may be dark or indirect; with the binding by the Wannier–Mott model"], "in_general": "The lowest singlet exciton's binding energy is taken off G₀W₀'s gap from r²SCAN, which copper can make 1 eV too low. Spin–orbit coupling, phonons and the ions' screening are left out. The result missed 45 measured optical gaps above 3 eV by 0.4 eV on average, against HSE06's 0.8. It was 0.3 eV too high in d⁰ and f⁰ oxides under 5 eV, probably partly because our basis is incomplete, and averaged 0.3 too low above 5 eV. The DFT code calculates the quasiparticle levels and solves the equation. Our own scripts extrapolate both in k-points and basis, subtract the binding from the gap, and use the Wannier–Mott formula for an exciton that is too wide.", "caveats": ["No parameter was fitted to measurement, but r²SCAN is G₀W₀'s usual start here because it came nearest to measured gaps in tests, which may have included this crystal."]}, "notes": ["Optical gap by G₀W₀, with the Wannier–Mott model in place of the Bethe–Salpeter equation, in the DFT code, from r²SCAN's states on its structure from r²SCAN+rVV10. Spin–orbit coupling, phonons and the ions' screening are left out."], "values": {"optical_gap_by_G₀W₀_and_the_Wannier–Mott_model_in_eV": "2.13 (with the binding by the Wannier–Mott model)", "energy_of_the_lowest_direct_exciton_by_G₀W₀_and_the_Wannier–Mott_model_in_eV": 2.18, "excess_of_the_least_direct_gap_over_the_band_gap_by_G₀W₀_before_the_exciton_in_eV": 0.05, "binding_energy_of_the_exciton_that_the_optical_gap_counts_in_eV": "0.04 (by the Wannier–Mott model)", "band_gap_by_G₀W₀_before_the_exciton_in_eV": 2.17, "is_found_to_have_a_dark_or_weak_lowest_exciton_with_no_bright_line_within_0.4_eV_(counted_as_no_if_its_brightness_isn't_calculated)": false}, "structure": {"cell": {"a": 8.835, "b": 4.141, "c": 10.497}, "sites": [["Sb", "4c", 0.1154, 0.25, 0.1293], ["Se", "4c", 0.3357, 0.25, 0.4537], ["I", "4c", 0.015, 0.25, 0.6741]], "relaxed_in": "r²SCAN+rVV10", "starting_structure": "a measured one from the Crystallography Open Database"}, "notes_on_the_results": {"notes": ["Band gap by G₀W₀: 2.17 eV, indirect, from a point near k = (0, 0, 0.43) to the zone-boundary point k = (0.5, 0, 0.5). The least direct gap is 2.22 eV, at a point near k = (0.27, 0, 0.36). Other k-points, in another valley or along a flat band, lie so near an edge in energy that whether the gap is direct is too close to tell. Taken at face value, the valence band is 0.04 eV lower at a point near k = (0.33, 0, 0.11) than at a point near k = (0, 0, 0.43). Here k is in the reciprocal axes of the conventional cell.", "The bands' curvature at r²SCAN's least direct gap suggests an exciton with a radius of 19 Å, too wide for the equation's k-meshes, so the equation wasn't tried. The Wannier–Mott model stands in, with r²SCAN's masses and an electronic permittivity of 9.78 by perturbation theory. It gives a binding energy of 0.04 eV. The exciton's brightness isn't calculated.", "Optical gap: 2.13 eV, with a numerical error of about 0.06 eV. The binding energy is taken off the band gap, which lies a little under the least direct one.", "Spin–orbit coupling narrows r²SCAN's gap by 0.16 eV, which isn't included."], "on_the_method": {"caveats": ["The bands' curvature at r²SCAN's least direct gap suggests an exciton with a radius of 19 Å, too wide for the equation's k-meshes, so the equation wasn't tried. The Wannier–Mott model stands in, with r²SCAN's masses and an electronic permittivity of 9.78 by perturbation theory. It gives a binding energy of 0.04 eV."], "uncertainty_of_the_calculation": {"optical gap": "0.06 eV"}}}, "run_times": {"this_calculation": ["G₀W₀@r²SCAN quasiparticle energies with their ground state, 3 runs (12 atoms): from 2.8 min (2 k-points, 968 bands, 100 eV screening cutoff) to 15 min (8 k-points, 968 bands, 100 eV screening cutoff) on 4 vCPUs (Intel Xeon), summing to 22 min.", "G₀W₀@r²SCAN quasiparticle energies with their ground state, 3 runs (12 atoms): from 2.6 min (2 k-points, 1,956 bands, 165 eV screening cutoff) to 14 min (2 k-points, 3,764 bands, 260 eV screening cutoff) on 16 vCPUs, summing to 29 min.", "r²SCAN+rVV10 single point with band energies (12 atoms, 36 k-points, bands at 9 k-points): 35 s on 4 vCPUs (Intel Xeon).", "r²SCAN single point, 2 runs (12 atoms): 20 s (36 k-points) and 44 s (108 k-points) on 4 vCPUs (Intel Xeon).", "r²SCAN single point with band energies, 3 runs (12 atoms): from 9 s (36 k-points, bands at 68 k-points) to 19 s (108 k-points, bands at 53 k-points) on 16 vCPUs, summing to 39 s.", "r²SCAN single point with band energies, 4 runs (12 atoms): from 18 s (36 k-points, bands at 5 k-points) to 37 s (36 k-points, bands at 31 k-points) on 4 vCPUs (Intel Xeon), summing to 2.0 min.", "r²SCAN DFPT permittivity and Born charges with their ground state (12 atoms, 72 k-points, 1,152-point k-mesh for the field's response in a reduced basis): 7.8 min on 16 vCPUs (AMD EPYC).", "r²SCAN+SOC single point with band energies (12 atoms, 36 k-points, with a search for the band edges over many further k-points): 10 min on 16 vCPUs (AMD EPYC).", "Together these used 14 vCPU-hours."]}}